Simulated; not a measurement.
{"formula": "AmICl", "space_group": "Pnma", "property": "electric field gradients and quadrupole couplings", "method": {"name": "r²SCAN+rVV10", "program": "dft", "known_error": "In our tests on 74 crystals, none a known magnet or with a U, 83 quadrupole couplings lay typically 10% from the measured ones, but small ones can be far off, and in four salts with nearly degenerate d orbitals Fe's Mössbauer splittings were mostly 1.6 to 3 times too large."}, "notes": ["The gradients are for atoms at rest. Vzz is the tensor's principal value of largest size. A coupling is the size of eQVzz/h, for the isotope's tabulated quadrupole moment Q (Stone, IAEA, INDC(NDS)-0833, 2021).", "Spin–orbit coupling is left out, which can move the gradients at and beside Am and I. In our tests it moved some heavy elements' by next to nothing, and Bi's in Bi₂Se₃ by over half.", "The gradients are those of the magnetic state, whose order, uneven filling of the orbitals or slight distortion can give a site a gradient or an asymmetry that the structure's symmetry forbids. Where it makes a site's atoms differ, the largest is given. An NQR line leaves out the hyperfine field of that order, which would split it.", "The remaining notes are on the crystal's structure and ground state.", "Nearly all the compounds of Am from which the hull is built are copies of like elements' compounds, so a missing competing phase is likelier than usual.", "In our tests against measurement, r²SCAN bound trivalent americium too weakly, by about 0.8 eV for each Am atom, and tetravalent by 0.4. So it can make americium divalent where it really isn't.", "r²SCAN puts the filled 5f levels of americium too high and the empty ones too low, so the real gap may be much wider than r²SCAN's, as it was by 1.5 to 2 eV in our tests of three dioxides.", "The ground state's two gaps alone don't show whether spin–orbit coupling has inverted the bands.", "With spin–orbit coupling a gap in r²SCAN+rVV10 is usually too narrow, unless the bands are inverted, so it needn't be nearer the real one than the gap without.", "r²SCAN+rVV10 can choose the wrong magnetic order, or give one to a crystal that really has none."], "structure": {"cell": {"a": 8.086, "b": 4.625, "c": 9.335}, "sites": [["Am", "4c", 0.2189, 0.25, 0.125], ["I", "4c", 0.4729, 0.25, 0.8319], ["Cl", "4c", 0.3571, 0.25, 0.436]], "relaxed_in": "r²SCAN+rVV10", "starting_structure": "a guess, made by putting other elements into another crystal's structure, with its cell estimated from like compounds, by learned potentials and a fit to DFT's volumes"}, "values": {"sites": {"Am": {"Vzz_1e21_V_per_m2": null}, "I": {"Vzz_1e21_V_per_m2": -8.14, "asymmetry": 0.06, "isotope": "127I", "quadrupole_coupling_size_MHz": 135, "highest_NQR_line_MHz": 40.6}, "Cl": {"Vzz_1e21_V_per_m2": 1.89, "asymmetry": 0.3, "Vzz_axis": "at 51° to its shortest bond (to Am)", "isotope": "35Cl", "quadrupole_coupling_size_MHz": 3.74, "highest_NQR_line_MHz": 1.9}}}, "ground_state": {"method": "r²SCAN+rVV10", "program": "dft", "energy_above_hull_meV_per_atom": 0, "magnetic_order": "ferromagnetic"}, "notes_on_the_results": {"notes": ["In 10²¹ V/m², Vzz comes out as +6.15 (asymmetry 0.40) at Am. That isn't given as a value, since the f shell may be partly filled, and this calculation can't be relied on for which of its orbitals are filled.", "By Löwdin's projections, Cl's p orbital along the axis of Vzz holds 1.78 electrons, and the two across it 1.81 each on average. These counts move charge from anions to cations, so they compare only between sites with like neighbours, and to about 0.03 electron. In our tests an imbalance of under 0.2 electron followed the gradient poorly."]}, "run_times": {"this_property": ["r²SCAN+rVV10 single point with electric field gradients (12 atoms, 128 k-points, spin-polarised): 39 s on 16 vCPUs (Intel Xeon).", "r²SCAN+rVV10 single point (12 atoms, 128 k-points, spin-polarised): 56 s on 16 vCPUs (Intel Xeon).", "Together these used 25 vCPU-minutes."]}}